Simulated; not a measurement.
{"formula": "TiW3", "space_group": "Fm-3m", "property": "a calculation that gave no result", "of": {"calculation": "a core-hole calculation", "settings": {"element": "Ti", "functional": "hse06"}}, "method": {"name": "a core-hole calculation in HSE06, for the crystal as relaxed in r²SCAN", "program": "dft"}, "caution": "The crystal's structure or ground state is in some doubt; see the notes after the results.", "structure": {"cell": {"a": 6.32}, "sites": [["Ti", "4a", 0, 0, 0], ["W", "4b", 0.5, 0.5, 0.5], ["W", "8c", 0.25, 0.25, 0.25]], "relaxed_in": "r²SCAN", "starting_structure": "an ordered model of a disordered alloy, made by putting other elements into a structure from the Materials Project or the Crystallography Open Database and relaxing it with the learned potential PET-OMat"}, "ground_state": {"method": "r²SCAN", "program": "dft", "energy_above_hull_meV_per_atom": 35, "magnetic_order": "none"}, "notes_on_the_results": {"notes": ["The DFT code gave no binding energy, since with the hole the supercell's moments or occupations changed by more than it allows for a hole.", "The remaining notes are on the crystal's structure and ground state.", "Another structure of this formula, one built by analogy with a form of TiMo₃, in space group Immm, lies 12 meV per atom below the crystal."]}, "run_times": {"this_calculation": ["HSE06 single point (4 atoms, 8×8×8 k-mesh): 27 s on 16 vCPUs (AMD EPYC).", "HSE06 ΔSCF core-level binding energy from a ground state and a spin-polarised core-hole run, with its final state rejected (32 atoms, 4×4×4 k-mesh): 60 min on 16 vCPUs (AMD EPYC).", "Together these used 16 vCPU-hours."]}}